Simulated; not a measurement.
{"formula": "La2Ni16In", "space_group": "R3m", "property": "electric field gradients and quadrupole couplings", "method": {"name": "r²SCAN", "program": "our DFT code", "known_error": "In our tests on 74 crystals, none a known magnet or with a U, 83 quadrupole couplings lay typically 10% from the measured ones, but small ones can be far off, and in four salts with nearly degenerate d orbitals Fe's Mössbauer splittings were mostly 1.6 to 3 times too large."}, "notes": ["The gradients are for atoms at rest. Vzz is the tensor's principal value of largest size. A coupling is the size of eQVzz/h, for the isotope's tabulated quadrupole moment Q (Stone, IAEA, INDC(NDS)-0833, 2021). A site's number counts its element's sites in the structure's order.", "Spin–orbit coupling is left out, which can move the gradients at and beside In. In our tests it moved some heavy elements' by next to nothing, and Bi's in Bi₂Se₃ by over half.", "The gradients are those of the magnetic state, whose order, uneven filling of the orbitals or slight distortion can give a site a gradient or an asymmetry that the structure's symmetry forbids. Where it makes a site's atoms differ, the largest is given. An NQR line leaves out the hyperfine field of that order, which would split it.", "The remaining notes are on the crystal's structure and ground state.", "r²SCAN can give a metal moments that are too large, or that the real one lacks, and can choose the wrong order."], "caution": "Some of these results are doubtful; see the notes after them.", "structure": {"cell": {"a": 8.417, "c": 12.215}, "sites": [["La", "3a", 0, 0, 0], ["La", "3a", 0, 0, 0.3075], ["Ni", "3a", 0, 0, 0.5382], ["Ni", "9b", 0.164, 0.836, 0.4833], ["Ni", "9b", 0.1665, 0.8335, 0.8261], ["Ni", "9b", 0.169, 0.831, 0.141], ["Ni", "18c", -0.0002, 0.2967, 0.6482], ["In", "3a", 0, 0, 0.7389]], "relaxed_in": "r²SCAN", "starting_structure": "a calculated one from the Alexandria database"}, "values": {"sites": {"La1": {"Vzz_1e21_V_per_m2": 7.64, "asymmetry": 0.0, "isotope": "139La", "quadrupole_coupling_size_MHz": 38.1, "highest_NQR_line_MHz": 8.16}, "La2": {"Vzz_1e21_V_per_m2": 7.09, "asymmetry": 0.0, "isotope": "139La", "quadrupole_coupling_size_MHz": 35.3, "highest_NQR_line_MHz": 7.56}, "Ni1": {"Vzz_1e21_V_per_m2": 0.06, "asymmetry": 0.0, "isotope": "61Ni", "quadrupole_coupling_size_MHz": 0.248, "highest_NQR_line_MHz": 0.124}, "Ni2": {"Vzz_1e21_V_per_m2": 1.09, "asymmetry": 0.2, "isotope": "61Ni", "quadrupole_coupling_size_MHz": 4.27, "highest_NQR_line_MHz": 2.15}, "Ni3": {"Vzz_1e21_V_per_m2": -1.86, "asymmetry": 0.82, "isotope": "61Ni", "quadrupole_coupling_size_MHz": 7.31, "highest_NQR_line_MHz": 4.04}, "Ni4": {"Vzz_1e21_V_per_m2": -1.39, "asymmetry": 0.79, "isotope": "61Ni", "quadrupole_coupling_size_MHz": 5.43, "highest_NQR_line_MHz": 2.99}, "Ni5": {"Vzz_1e21_V_per_m2": 0.79, "asymmetry": 1.0, "isotope": "61Ni", "quadrupole_coupling_size_MHz": 3.08, "highest_NQR_line_MHz": 1.78}, "In": {"Vzz_1e21_V_per_m2": 3.75, "asymmetry": 0.0, "Vzz_axis": "along c (towards a neighbouring Ni)", "isotope": "115In", "quadrupole_coupling_size_MHz": 70.1, "highest_NQR_line_MHz": 11.7}}}, "ground_state": {"method": "r²SCAN", "program": "our DFT code", "energy_above_hull_meV_per_atom": 41, "magnetic_order": "ferromagnetic"}, "notes_on_the_results": {"notes": ["By Löwdin's projections, In's p orbital along the axis of Vzz holds 0.82 electrons, and the two across it 0.91 each on average. These counts move charge from anions to cations, so they compare only between sites with like neighbours, and to about 0.03 electron. In our tests an imbalance of under 0.2 electron followed the gradient poorly.", "The gradient at Ni1, Ni2, Ni3, Ni4 and Ni5 is less sure than the known error says. In our repeats of gradients over 0.3 × 10²¹ V/m² that passed our other checks, our DFT code's and VASP's sizes differed by over a quarter at 17 of 48 sites of Ni and 12 of 44 of Ir, against 4% of all others.", "At La1, La2, Ni1, Ni2, Ni3, Ni4 and Ni5, a coarser mesh of k-points may change the gradient by up to a quarter, or by 0.04 × 10²¹ V/m² where it is small.", "Where the asymmetry is near 1, Vzz's sign and axis say little."]}, "run_times": {"this_property": ["Our DFT code, r²SCAN single point with electric field gradients, 2 runs (19 atoms, spin-polarised): 2.1 min (400 k-points) and 2.7 min (864 k-points) on 16 vCPUs (AMD EPYC).", "Our DFT code, r²SCAN single point (19 atoms, 400 k-points, spin-polarised): 2.0 min on 16 vCPUs (AMD EPYC).", "Together these used 1.8 vCPU-hours."]}}